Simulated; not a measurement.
{"formula": "LaMgIrO6", "space_group": "P312", "property": "relaxed structure and formation energy", "method": {"name": "r²SCAN", "program": "our DFT code", "known_error": "On oxides and halides in our tests, it missed measured formation enthalpies by 0.07 eV per atom and volumes by 1% on average. Its competing phases and elements may have used any of our builds. Put on one zero, their energies agreed within 0.13 meV per atom in nine of ten, but about one magnetic run in fifty ended in another state."}, "notes": ["A learned potential took the relaxation's first steps, and DFT finished it. No distortion of lower symmetry was looked for, except any that an order of spins or orbitals brings, so the crystal may be unstable against one.", "The values with spin–orbit coupling rest on a further run, with no atom moved and the spins started along c. All the others leave it out. In our tests on six compounds, our DFT code and VASP differed by 0.01 eV per atom on average in the coupling's effect on the formation energy.", "The hull is built from a list of measured and predicted phases of these elements, in the same method. Most of those were relaxed by a learned potential and then loosely by DFT, which in a few left the potential's cell as it was.", "In our tests the cohesive energies of 22 transition metals missed by 0.4 eV per atom on average, and a compound carries its elements' errors in proportion.", "The states at the Fermi level are averaged over about 0.1 eV.", "The formation energy is relative to double hcp La, hcp Mg, fcc Ir and O₂ molecules.", "Our list of phases has no other structure of this formula, so none was compared.", "Without a U, r²SCAN can turn an insulating oxide or halide with moments into a metal.", "The magnetic orders were compared without spin–orbit coupling, which is strong on Ir, and can change which is lowest.", "r²SCAN can give a metal moments that are too large, or that the real one lacks, and can choose the wrong order."], "caution": "Some of these results are doubtful; see the notes after them.", "values": {"formation_energy_eV_per_atom": -1.997, "energy_above_hull_meV_per_atom": 76, "cohesive_energy_eV_per_atom": 5.31, "band_gap_eV": 0.0, "states_at_fermi_level_per_eV_per_atom": 0.42, "unenhanced_sommerfeld_coefficient_mJ_per_K2_per_mol_of_atoms": 1.0, "density_g_per_cm3": 6.22, "volume_Å3_per_atom": 13.4, "magnetic_order": "ferromagnetic", "kind_of_order_is_decided_in_this_method": true, "net_moment_μB_per_formula_unit": 2.0, "formation_energy_with_spin_orbit_eV_per_atom": -2.009, "band_gap_with_spin_orbit_eV": 0.0, "states_at_fermi_level_with_spin_orbit_per_eV_per_atom": 0.44, "dimensions_of_bonding": 3, "is_polar": false, "nearest_neighbours_Å": {"Ir–O": 1.89, "Mg–O": 2.06, "La–O": 2.43}, "neighbours": {"La": "6 O at 2.43 Å [LaO₆ octahedron, angles 86 to 97°]", "Mg": "6 O at 2.06 Å [MgO₆ octahedron, angles 77 to 95°]", "Ir": "6 O at 1.89 Å [IrO₆ octahedron, angles 85 to 94°]", "O": "1 Ir at 1.89 Å, 1 Mg at 2.06 Å and 1 La at 2.43 Å"}, "shortest_distances_of_other_pairs_Å": {"Mg–Ir": 3.01, "La–Mg": 3.95, "La–Ir": 3.95}, "lowest_mixture_of_other_formulas": [{"formula": "La2IrO6", "space_group": "P2_1/c", "share_of_atoms": 0.5, "formation_energy_eV_per_atom": -2.475, "structure_is_from": "Alexandria"}, {"formula": "MgIr2O6", "space_group": "P4_2/mnm", "share_of_atoms": 0.25, "formation_energy_eV_per_atom": -1.348, "structure_is_by_analogy": true}, {"formula": "MgO", "space_group": "Fm-3m", "share_of_atoms": 0.167, "formation_energy_eV_per_atom": -2.973, "structure_is_from": "the Materials Project"}, {"formula": "O2", "space_group": "C2/m", "share_of_atoms": 0.083, "formation_energy_eV_per_atom": -0.028, "structure_is_from": "the Materials Project"}], "energy_above_that_mixture_meV_per_atom": 76}, "structure": {"cell": {"a": 5.208, "c": 5.134}, "sites": [["La", "1a", 0, 0, 0], ["Mg", "1d", "1/3", "2/3", 0.5], ["Ir", "1f", "2/3", "1/3", 0.5], ["O", "6l", 0.3792, 0.0237, 0.7096]], "relaxed_in": "r²SCAN", "before_relaxation": {"source": "a calculated one from the Alexandria database", "space_group": "P312", "cell": {"a": 5.27, "c": 5.147}, "sites": [["La", "1a", 0, 0, 0], ["Mg", "1d", "1/3", "2/3", 0.5], ["Ir", "1f", "2/3", "1/3", 0.5], ["O", "6l", 0.3762, 0.0232, 0.7112]]}}, "notes_on_the_results": {"notes": ["Through its 6 O, La shares corners with 6 Mg and 6 Ir. Through its 6 O, Mg shares edges with 3 Ir, and corners with 6 La. Through its 6 O, Ir shares edges with 3 Mg, and corners with 6 La.", "The Ir ions lie on a symmetry axis and, by a rough count from the net moment, may have their d level partly filled. Uniform strains that split it led to no clearly lower state, but no run started from a Jahn–Teller distortion that alternates from ion to ion. So r²SCAN could have missed a gap that needs such a distortion, or an order of the orbitals or charges."]}, "run_times": {"relaxation_and_ground_state": ["The learned potential PET-MAD, first guess at the structure, which DFT may not use (9 atoms): 15 s on 4 vCPUs (Intel Xeon).", "Our DFT code, r²SCAN single point, 10 runs (9 atoms): from 9 s (7×7×7 k-mesh, light settings) to 23 s (6×6×6 k-mesh, spin-polarised, light settings) on 4 vCPUs (AMD EPYC), summing to 2.6 min.", "Our DFT code, r²SCAN single point, 10 runs (spin-polarised): from 9 s (18 atoms, 150 k-points, light settings) to 4.5 min (36 atoms, 384 k-points) on 16 vCPUs (AMD EPYC), summing to 9.6 min.", "Our DFT code, r²SCAN relaxation, 4 runs (spin-polarised): from 16 s (9 atoms, 392 k-points, 5 steps) to 96 s (36 atoms, 100 k-points, 5 steps) on 16 vCPUs (AMD EPYC), summing to 3.0 min.", "Our DFT code, r²SCAN single point with band energies, 2 runs (9 atoms, 1,536 k-points, spin-polarised): 21 s (bands at 27 k-points) and 34 s (bands at 249 k-points) on 16 vCPUs (AMD EPYC).", "Our DFT code, r²SCAN single point with density of states (9 atoms, 6×6×6 k-mesh, 12×12×12 k-mesh for the density of states, spin-polarised): 19 s on 16 vCPUs (AMD EPYC).", "Our DFT code, r²SCAN+SOC single point with density of states (9 atoms, 6×6×6 k-mesh, 12×12×12 k-mesh for the density of states): 97 s on 16 vCPUs (AMD EPYC).", "Together these used 4.3 vCPU-hours."]}}